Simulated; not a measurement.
{"formula": "CsAg2InCl6", "space_group": "R3", "property": "spin–orbit splittings at the band edges", "method": {"name": "r²SCAN with spin–orbit coupling", "program": "dft", "known_error": "In our tests on 11 semiconductors with no atom heavier than tellurium, r²SCAN's split-off energies were typically 5% under the measured ones (in Carrier and Wei, arXiv:cond-mat/0403409), while its gaps are usually too narrow, and its spin splittings have had only one test against measurement (Sakano et al., arXiv:1205.3005)."}, "notes": ["The bands, and so the gap, were made self-consistent with spin–orbit coupling, with no atom moved.", "Coordinates of k are in the reciprocal axes of the conventional cell.", "The remaining notes are on the crystal's structure and ground state.", "r²SCAN+rVV10 puts Cu's and Ag's filled d levels too high, so such a compound's gap is typically 1 to 2 eV too narrow, and can close."], "structure": {"cell": {"a": 6.921, "c": 19.296}, "sites": [["Cs", "3a", 0, 0, 0], ["Ag", "3a", 0, 0, 0.201], ["Ag", "3a", 0, 0, 0.7336], ["In", "3a", 0, 0, 0.5446], ["Cl", "9b", 0.0176, 0.3168, 0.4719], ["Cl", "9b", 0.135, 0.7924, 0.295]], "relaxed_in": "r²SCAN+rVV10", "starting_structure": "a calculated one from the Alexandria database"}, "values": {"r²SCAN_gap_without_the_coupling_eV": 2.16, "r²SCAN_gap_with_the_coupling_eV": 2.11, "valence_top_at": "near k = (0, 0, 0.56)", "conduction_bottom_at": "Γ", "valence_spin_splitting_meV": 56, "conduction_spin_splitting_meV": 0, "conduction_spin_splitting_coefficient_α_eV_Å": "under 0.05"}, "ground_state": {"method": "r²SCAN+rVV10", "program": "dft", "energy_above_hull_meV_per_atom": 60, "magnetic_order": "none"}, "notes_on_the_results": {"notes": ["Without the coupling, neither edge is a threefold level that lies clear of the other bands, so no split-off energy is given.", "Spins at the valence edge: the band's two branches lie 56 meV apart. The edge lies 0.183 Å⁻¹ from Γ, where time reversal makes them meet, and 77 meV higher than the band there. That is more than the splitting, so the edge has been moved by something else, and no linear coefficient describes it. Close to Γ the band's branches part by 2αk, with α of 0.66 eV Å along [0 0 1] and next to nothing across it, which doesn't count as the edge's.", "Spins at the conduction edge: the band's two branches lie within 1 meV of each other. Near Γ they have no splitting that is linear in k, or one with a coefficient under 0.05 eV Å. The fit gives about 0.005, which is too small to be resolved here."]}, "run_times": {"this_property": ["r²SCAN single point, 2 runs (10 atoms): 9 s (50 k-points) and 23 s (196 k-points) on 4 vCPUs (Intel Xeon).", "r²SCAN single point with band energies, 3 runs (10 atoms, 50 k-points): from 11 s (bands at 7 k-points) to 22 s (bands at 41 k-points) on 4 vCPUs (Intel Xeon), summing to 47 s.", "r²SCAN+SOC single point with band energies (10 atoms, 50 k-points, with a search for the band edges over many further k-points): 38 s on 16 vCPUs (Intel Xeon).", "Together these used 15 vCPU-minutes."]}}